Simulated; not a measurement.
{"formula": "Zr3Ti2Ga3", "space_group": "P6_3/mcm", "property": "phonon-limited electrical resistivity", "method": {"name": "An attempt at harmonic phonons and their coupling to the electrons by linear response in r²SCAN, without spin–orbit coupling, and then at the Boltzmann equation, whose result our own script scales to the converged plasma energy", "program": "dft", "known_error": "In our tests it gave 0.35 to 1.6 times the measured resistivities of 37 compounds, and typically 0.85 times."}, "notes": ["The remaining notes are on the crystal's structure and ground state.", "r²SCAN can give a metal moments that are too large, or that the real one lacks, and can choose the wrong order."], "caution": "Some of these results are doubtful; see the notes after them.", "structure": {"cell": {"a": 7.928, "c": 5.491}, "sites": [["Zr", "6g", 0.2443, 0, 0.25], ["Ti", "4d", "1/3", "2/3", 0], ["Ga", "6g", 0.5999, 0, 0.25]], "relaxed_in": "r²SCAN", "starting_structure": "a measured one from the Crystallography Open Database"}, "values": {"resistivity_300K_microohm_cm": null}, "ground_state": {"method": "r²SCAN", "program": "dft", "energy_above_hull_meV_per_atom": 0, "magnetic_order": "ferromagnetic", "kind_of_order_is_decided_in_this_method": false}, "notes_on_the_results": {"notes": ["No value is given. The ground state has moments, which a run in PBEsol didn't keep, and this calculation is of the crystal without them.", "The run's numbers follow all the same. They may be far off.", "The DFT code relaxed the crystal again in r²SCAN, where its volume is 0.2% smaller. Linear response gave its harmonic phonons and their coupling to the electrons, on a mesh that stands for a supercell 16 Å wide. The electrons' smearing of 0.4 eV, with which the phonons were calculated, can hide a weak charge-density wave. For the sums over the Fermi surface, the phonons and their coupling were interpolated onto a much denser mesh.", "By the Boltzmann equation, phonons give a perfect crystal 127 μΩ cm at 300 K, as the inverse of its mean conductivity. It is 153 in the plane of a and b, and 94.5 along c.", "Carriers, in r²SCAN: a plasma energy of 2.35 eV, 1.25 states per eV per atom at the Fermi level, and a root mean square speed of 0.18 × 10⁶ m/s. The plasma energy is a root mean square over directions. It is 2.12 in the plane of a and b, and 2.75 along c. The density of states is averaged over much less than 0.1 eV, and a mean over that range differs from it.", "Scattering: λ = 0.56, and λ_tr = 0.60 with each collision counted by how much it turns the current. Half of λ_tr comes from phonons under 17.2 meV. The lifetime, by Drude's formula, is 7.02 fs.", "In μΩ cm, the resistivity is 1207 λ_tr over the square of the plasma energy in eV, times 0.96 for how fully 300 K excites the phonons, and times 1.01 for the rest: the current favours the states that scatter least, and the bands change within kT of the Fermi level. With only the temperature and the phonons' excitation changed, as in Ziman's formula, it rises by 0.363% per K at 300 K, and falls to 19 μΩ cm at 77 K, where that formula errs high. Half of the resistivity at 77 K comes from phonons under 14.0 meV.", "The mean free path, weighted by the current, is 1.57 nm. That is so short that a real crystal's resistivity would begin to saturate, below this value. A square wire 8 nm wide along c, the best of three directions at right angles, would have 106 μΩ cm, if its walls scatter every electron diffusely. Wires in other directions may differ: in our two tests on cubic metals, they gave up to 7% more in NiAl, and about twice as much in ReO₃.", "By Drude's formula, the resistivity is scaled from the plasma energy on the Fermi surface's mesh to the converged one. The mean free path isn't scaled, and its change with the mesh isn't given. With an eighth of the points on the mesh for the Fermi surface, the resistivity comes out 2% higher, and changes by up to 6% along single directions, and the wire's differs by 5%. That is usually mostly the coarser mesh's own error, and no error bar. The full mesh's density of states is within 3% of the converged one. The phonons' own mesh wasn't refined. At q = (0, 0, 0.5) and q = (0.5, 0, 0.5) in the reciprocal axes of the cell that is given, where a distortion would double the primitive cell, the phonons are merely interpolated, so an instability there could be missed.", "The Fermi level lies on a narrow peak, where the density of states is 27% above its mean over about 0.2 eV either way. The smeared phonons don't feel that peak, and scattering would wash it out, so λ may be too high. Spin fluctuations are left out, and if they are strong here they would add to the resistivity.", "The remaining notes are on the crystal's structure and ground state.", "The magnetic order is undecided, since the lowest states are too close to rank with confidence."]}, "run_times": {"this_property": ["r²SCAN single point, 2 runs (16 atoms): 10 s (45 k-points) and 33 s (441 k-points) on 4 vCPUs (AMD EPYC).", "r²SCAN relaxation (16 atoms, 175 k-points, 4 steps): 12 s on 16 vCPUs (AMD EPYC).", "r²SCAN DFPT electron–phonon coupling with its ground state, Boltzmann resistivity and Eliashberg equations (16 atoms, 96 k-points, 12-point q-mesh, 2,592-point fine k- and q-mesh): 99 min on 60 vCPUs (AMD EPYC).", "Together these used 99 vCPU-hours."]}}